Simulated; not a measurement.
{"material": "amorphous Sb₂₇S₇₃", "family": "infrared chalcogenide glasses", "design": {"base": "S", "second": "Sb", "second_percent": 27, "third": null, "third_percent": 0, "fourth": null, "fourth_percent": 0}, "nominal_atomic_percent": {"S": 73.0, "Sb": 27.0}, "method": "One cell of this glass. A learned potential (a NEP) made a melt of about 100 atoms at 1400 K. The DFT code then cooled it on r²SCAN+rVV10's own forces, from 1200 to 300 K at 14 K/ps under 0.3 GPa, at Γ, with large-core PAW datasets, a cutoff of 300 eV, a smearing of 0.15 eV, steps of 7 fs and a loose convergence of the electrons. It then relaxed the atoms and the volume at 0 K, with its usual datasets. One cell's values scatter about the glass's. The load was chosen to bring six trial glasses near their measured densities when a learned potential cooled them. So fast a quench leaves more disorder than a real glass has, and the composition may really crystallise or unmix. The DFT code calculated the cells in r²SCAN+rVV10 at Γ, without spin. A cell counts as relaxed if no force is over 0.15 eV/Å. A learned potential proposes how the ions follow a strain or a field, and directions in which it slides are pinned. That can leave one cell's modulus a fifth too high. The moduli are Voigt's averages, an upper bound. Neighbours are counted within 0.4 Å of the sum of their covalent radii but not across four-membered rings, and their means are over the atoms. The mean bond length averages each kind of bond's median. The formation energy is from the elements' crystals, in the same build and at the same cutoff but on their own k-meshes, with no correction. The electrons' responses are plain r²SCAN's. ε∞ and the Born charges are by perturbation theory, on a shifted 2×2×2 mesh. The spectrum is the DFT code's, of independent electrons on a 2×2×2 mesh, with the empty bands raised by HSE06's shift. Tauc's line is fitted where α is 100,000 to 400,000 per cm. The index is at 1550 nm, from that spectrum alone. The index leaves out the defects' absorption, below the Tauc gap or under 0.25 eV in r²SCAN. From that cut up to the foot of the range of Tauc's fit, or to 0.2 eV above the cut if that is higher, ε₂ is capped by a curve of Tauc's form, (1 − cut/E)², which is scaled to meet the spectrum there, so that ε₂ falls to zero with no step. That shape is a choice. The cut, and the share of ε₂ that the cap keeps, are the whole glass's. A nearly gapless cell's index can be a fifth from the others'. In plain r²SCAN this cell's gap is 1.43 eV at Γ, but 1.37 eV on the spectrum's mesh, so a gap at Γ overstates its band gap.", "check_against_measurements": "None of these values has been checked against measurements.", "atoms_in_the_cell": {"S": 75, "Sb": 28}, "density_g_per_cm3": 3.394, "youngs_modulus_gpa": null, "mean_coordination": 2.291, "mean_bond_length_angstrom": 2.367, "formation_energy_ev_per_atom": -0.095, "static_dielectric_constant": 10.87, "refractive_index": 2.528, "tauc_gap_ev": 1.954, "bulk_modulus_gpa": null, "shear_modulus_gpa": null, "electronic_dielectric_constant": 6.664, "hse06_gap_between_levels_at_gamma_ev": 1.974, "failures": [], "structure_relaxed_by_dft": {"cubic_cell_side_angstrom": 14.169, "positions_angstrom": {"S": [[1.028, 7.915, 3.103], [10.122, 10.89, 3.647], [2.994, 1.979, 2.237], [11.983, 14.105, 13.87], [6.905, 2.901, 1.035], [8.058, 12.94, 1.232], [5.77, 2.437, 11.958], [5.063, 10.608, 7.763], [13.182, 2.949, 12.715], [7.768, 13.281, 9.53], [4.49, 13.799, 9.61], [6.87, 11.665, 4.77], [1.354, 5.782, 11.803], [13.279, 1.796, 2.133], [12.278, 5.16, 3.809], [9.926, 12.03, 6.835], [3.217, 5.446, 4.381], [9.093, 5.471, 2.658], [11.286, 11.015, 9.952], [3.658, 2.185, 5.694], [8.573, 4.644, 11.496], [9.372, 2.25, 3.381], [13.416, 8.182, 9.233], [4.924, 5.377, 5.554], [3.803, 4.518, 14.152], [2.993, 10.591, 10.632], [1.621, 2.258, 5.667], [7.992, 7.374, 5.129], [4.44, 8.927, 4.677], [12.807, 1.556, 4.109], [8.678, 1.259, 7.105], [0.86, 10.52, 6.262], [1.739, 5.863, 8.116], [14.032, 5.078, 4.79], [0.09, 8.728, 11.007], [1.388, 13.667, 12.051], [6.098, 3.934, 2.602], [13.907, 1.076, 9.571], [2.324, 4.022, 8.804], [0.869, 2.495, 13.536], [8.408, 9.932, 11.609], [0.033, 12.062, 9.171], [7.373, 8.758, 1.788], [3.118, 1.143, 9.249], [9.039, 1.124, 12.424], [13.489, 8.611, 4.055], [6.354, 0.648, 3.629], [13.471, 13.827, 4.586], [3.306, 12.812, 4.387], [11.916, 13.654, 11.868], [9.417, 11.566, 12.349], [5.872, 10.716, 13.428], [11.276, 5.995, 13.34], [13.866, 10.557, 4.555], [2.049, 10.822, 13.994], [3.215, 10.073, 1.324], [12.211, 5.971, 6.936], [9.965, 8.289, 7.885], [9.682, 3.033, 6.773], [4.606, 13.613, 0.89], [11.914, 12.469, 0.938], [11.118, 2.912, 9.859], [12.9, 7.194, 13.837], [9.617, 7.214, 13.526], [6.29, 10.343, 9.406], [4.767, 5.415, 10.929], [2.996, 7.356, 8.709], [8.676, 4.497, 7.798], [6.514, 7.249, 8.273], [10.943, 5.946, 5.33], [12.926, 8.843, 12.627], [13.112, 1.013, 7.669], [3.831, 8.166, 0.847], [13.295, 4.244, 6.607], [6.04, 8.356, 9.972]], "Sb": [[9.632, 7.691, 1.799], [9.066, 12.851, 4.627], [13.476, 3.426, 10.234], [7.656, 13.301, 12.012], [7.89, 2.423, 10.661], [5.908, 11.641, 1.635], [9.76, 11.177, 1.178], [9.995, 13.772, 8.556], [10.189, 5.153, 9.688], [7.767, 8.988, 6.974], [2.367, 7.68, 5.187], [10.32, 8.85, 10.282], [13.771, 12.006, 11.632], [7.196, 2.762, 4.494], [5.424, 13.558, 5.477], [6.071, 8.366, 13.882], [2.869, 3.861, 11.949], [1.045, 3.345, 1.788], [0.903, 0.027, 6.47], [4.381, 2.865, 7.971], [3.129, 11.927, 8.614], [5.852, 7.041, 3.937], [9.388, 3.441, 1.293], [3.158, 7.337, 11.218], [6.006, 4.632, 13.109], [3.402, 12.302, 12.403], [12.842, 10.388, 7.961], [2.523, 13.733, 2.225]]}}, "notes_on_the_results": {"why_null": "Values of youngs_modulus_gpa, bulk_modulus_gpa and shear_modulus_gpa that aren't known to be sound are left out."}, "run_times": ["melt and quench on a learned NEP in LAMMPS, and an anneal on PET-MAD-S 1.6, of which only 4 hot melts are used here, 6 runs (97 to 103 atoms): 1,552 to 1,796 s each on 4 vCPUs (AMD EPYC).", "r²SCAN+rVV10 dynamics in the DFT code, for one of a quench's four stages, 16 runs (97 to 103 atoms): 232 to 448 s each on one H100.", "r²SCAN+rVV10 relaxation, 4 runs (97 to 103 atoms): 39 to 432 s each on 8 vCPUs (AMD EPYC, Intel Xeon).", "r²SCAN optical spectrum and HSE06 levels in the DFT code, 4 runs (97 to 103 atoms): 137 to 170 s each on 16 vCPUs (Intel Xeon).", "r²SCAN+rVV10 elastic constants in the DFT code, with the ions' moves proposed by the learned potential PET-MAD-S 1.6, 4 runs (97 to 103 atoms): 174 to 441 s each on 16 vCPUs (AMD EPYC, Intel Xeon).", "r²SCAN response to a field in the DFT code, 4 runs (97 to 103 atoms): 15 to 21 s each on one H100.", "r²SCAN+rVV10 force constants in the DFT code, along moves proposed by the learned potential PET-MAD-S 1.6, 4 runs (97 to 103 atoms): 139 to 221 s each on 16 vCPUs (AMD EPYC, Intel Xeon)."]}